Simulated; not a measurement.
{"formula": "Y4BBr6", "space_group": "C2/c", "property": "Bader charges", "method": {"name": "r²SCAN+rVV10, with Bader's analysis of the density", "program": "our DFT code", "known_error": "In our tests on over 100 crystals, our DFT code's and VASP's mean charges of an element differed by 0.01 e in the median, and by about 0.3 e at most, in perchlorates, where our DFT code's match a calculation with all the electrons."}, "notes": ["Sites are numbered by element in the order of the structure's list, and are given only where an element's atoms differ by 0.05 e or more.", "A Bader charge is not an oxidation state: in a salt it's usually smaller, and in an alloy it also counts how the atoms share the space.", "Our own script averages the atoms' charges, and gives any maximum of the density on a bond between two like atoms of a non-metal or metalloid to those atoms.", "Electrons between the atoms, as in an electride, count as an atom's unless the density has a maximum there.", "The remaining notes are on the crystal's structure and ground state.", "Without a U, r²SCAN+rVV10 can turn an insulating oxide or halide with moments into a metal.", "r²SCAN+rVV10 can give a metal moments that are too large, or that the real one lacks, and can choose the wrong order."], "values": {"mean_charges_e": {"Y": 1.79, "B": -2.57, "Br": -0.76}, "charges_of_unlike_sites_e": {"Y1": 1.73, "Y2": 1.82, "Y3": 1.76, "Y4": 1.83, "Br1": -0.76, "Br2": -0.75, "Br3": -0.81, "Br4": -0.76, "Br5": -0.76, "Br6": -0.73}, "mean_basin_volumes_Å3": {"Y": 15.8, "B": 26.1, "Br": 36.0}}, "structure": {"cell": {"a": 17.75, "b": 11.13, "c": 12.489, "beta": 97.72}, "sites": [["Y", "8f", 0.0312, 0.112, 0.0902], ["Y", "8f", 0.0358, 0.3511, 0.6062], ["Y", "8f", 0.0941, 0.1228, 0.8115], ["Y", "8f", 0.1676, 0.1212, 0.5497], ["B", "8f", 0.0372, 0.1254, 0.6064], ["Br", "8f", 0.0374, 0.3781, 0.1078], ["Br", "8f", 0.1093, 0.3838, 0.823], ["Br", "8f", 0.1113, 0.14, 0.3173], ["Br", "8f", 0.1815, 0.1319, 0.0318], ["Br", "8f", 0.1815, 0.3767, 0.5348], ["Br", "8f", 0.2463, 0.1206, 0.7548]], "relaxed_in": "r²SCAN+rVV10", "starting_structure": "a measured one from the Crystallography Open Database"}, "ground_state": {"method": "r²SCAN+rVV10", "program": "our DFT code", "energy_above_hull_meV_per_atom": 0, "magnetic_order": "ferromagnetic", "kind_of_order_is_decided_in_this_method": false}, "notes_on_the_results": {"notes": ["The remaining notes are on the crystal's structure and ground state.", "An estimate puts this formula's other structure higher. It rests on a stored DFT result in our DFT code's r²SCAN, shifted by a fit to the scale of our DFT code's r²SCAN+rVV10. Only the shift depends on a structure that a learned potential relaxed.", "The ground state's Fermi level lies about 0.5 eV above a gap of about 0.6 eV, with 4 electrons between them for every 44 atoms."]}, "run_times": {"this_property": ["Our DFT code, r²SCAN+rVV10 single point with Bader charges (44 atoms, 72 k-points, spin-polarised): 3.8 min on 16 vCPUs (AMD EPYC)."]}}